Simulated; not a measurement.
{"formula": "SrZn", "space_group": "Cmcm", "property": "Bader charges", "method": {"name": "r²SCAN, with Bader's analysis of the density", "program": "our DFT code", "known_error": "In our tests on over 100 crystals, our DFT code's and VASP's mean charges of an element differed by 0.01 e in the median, and by about 0.3 e at most, in perchlorates, where our DFT code's match a calculation with all the electrons."}, "notes": ["A Bader charge is not an oxidation state: in a salt it's usually smaller, and in an alloy it also counts how the atoms share the space.", "Our own script averages the atoms' charges, and gives any maximum of the density on a bond between two like atoms of a non-metal or metalloid to those atoms.", "Electrons between the atoms, as in an electride, count as an atom's unless the density has a maximum there."], "caution": "The crystal's structure or ground state is in some doubt; see the notes after the results.", "structure": {"cell": {"a": 4.759, "b": 11.48, "c": 4.584}, "sites": [["Sr", "4c", 0, 0.1445, 0.25], ["Zn", "4c", 0, 0.4479, 0.25]], "relaxed_in": "r²SCAN", "starting_structure": "a calculated one from the Alexandria database"}, "values": {"mean_charges_e": {"Sr": 1.23, "Zn": -1.23}, "mean_basin_volumes_Å3": {"Sr": 24.8, "Zn": 37.8}}, "ground_state": {"method": "r²SCAN", "program": "our DFT code", "energy_above_hull_meV_per_atom": 0, "magnetic_order": "ferromagnetic", "kind_of_order_is_decided_in_this_method": false}, "notes_on_the_results": {"notes": ["The remaining notes are on the crystal's structure and ground state.", "The magnetic order is undecided, since the lowest states are too close to rank with confidence. DFT often gives a metal weak moments that the real one lacks, so this one's may not be real."]}, "run_times": {"this_property": ["Our DFT code, r²SCAN single point with Bader charges (4 atoms, 1,600 k-points, spin-polarised): 33 s on 16 vCPUs (AMD EPYC)."]}}